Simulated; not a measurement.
{"formula": "MnRhGe", "space_group": "P-62m", "property": "Bader charges", "method": {"name": "r²SCAN, with Bader's analysis of the density", "program": "our DFT code", "known_error": "In our tests on over 100 crystals, our DFT code's and VASP's mean charges of an element differed by 0.01 e in the median, and by about 0.3 e at most, in perchlorates, where our DFT code's match a calculation with all the electrons."}, "notes": ["Sites are numbered by element in the order of the structure's list, and are given only where an element's atoms differ by 0.05 e or more.", "A Bader charge is not an oxidation state: in a salt it's usually smaller, and in an alloy it also counts how the atoms share the space.", "Our own script averages the atoms' charges, and gives any maximum of the density on a bond between two like atoms of a non-metal or metalloid to those atoms.", "Electrons between the atoms, as in an electride, count as an atom's unless the density has a maximum there.", "The remaining notes are on the crystal's structure and ground state.", "r²SCAN can give a metal moments that are too large, or that the real one lacks, and can choose the wrong order.", "r²SCAN's large moments on Mn made several metals' volumes over 5% too large in our tests."], "structure": {"cell": {"a": 6.509, "c": 3.624}, "sites": [["Mn", "3f", 0.4081, 0, 0], ["Rh", "3g", 0.7433, 0, 0.5], ["Ge", "1a", 0, 0, 0], ["Ge", "2d", "1/3", "2/3", 0.5]], "relaxed_in": "r²SCAN", "starting_structure": "a calculated one from the Materials Project"}, "values": {"mean_charges_e": {"Mn": 0.88, "Rh": -0.68, "Ge": -0.19}, "charges_of_unlike_sites_e": {"Ge1": 0.1, "Ge2": -0.34}, "mean_basin_volumes_Å3": {"Mn": 11.6, "Rh": 17.5, "Ge": 15.3}}, "ground_state": {"method": "r²SCAN", "program": "our DFT code", "energy_above_hull_meV_per_atom": 0, "magnetic_order": "ferromagnetic"}, "run_times": {"this_property": ["Our DFT code, r²SCAN single point with Bader charges (9 atoms, 896 k-points, spin-polarised): 1.9 min on 4 vCPUs (AMD EPYC)."]}}